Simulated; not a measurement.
{"film": "fluorosilicate glass (SiOF) with 7% F", "gas": "HF", "bond": "Si–O", "reaction": "Si–O + HF → Si–F + H–O", "method": "Plane-wave PAW DFT in VASP 6.6.1, at Γ, in fixed periodic cells with one molecule and no spin. The learned potential PET-MAD, with D3(BJ), proposed paths from each bond's roomiest sides, chose the bonds that DFT repeats, and chose the optimiser's steps. r²SCAN+rVV10 converged every minimum and saddle on its own forces at 400 eV, and relaxed down both sides of each saddle. Vibrations, and the energies that an outcome or a doubt quotes, are also at those settings. The other energies are single points at those structures, at 600 eV and with harder PAW datasets for most non-metals, in r²SCAN+rVV10, r²SCAN, rev-vdW-DF2 and PBE0-D3(BJ), of which the last three may prefer other structures. The top and the products were also tried as a triplet and with opposed spins, in r²SCAN+rVV10.", "cells": "The film is modelled by 5 periodic cells, with no surface, which were chosen from 12 for a low energy and a wide gap. Each was built from chosen groups, with no dangling bond, by Wooten, Winer and Weaire's bond switching on our own rough springs, at a chosen 2.1 g/cm³, so its chemistry is assumed, and a deposited film has more defects. The learned potential PET-MAD-S 1.6 then relaxed each, with or without a brief anneal, and kept whichever of 50 or more local disturbances lowered it, and r²SCAN+rVV10 relaxed it to zero stress. This record uses 3 of them, with their atoms relaxed again in VASP.", "atoms_in_a_cell": {"Si": 36, "F": 8, "O": 68}, "check_against_measurements": "These reactions missed our check against the literature, which is thin, and covers only H₂O and H₂ at Si–O, Ge–O, Si–Si and Si–N. With zero-point energies, r²SCAN+rVV10's lowest energies of reaction were 0.5 to 1.6 eV under four measured enthalpies, in silica, a sodium silicate and amorphous silicon, with one sign right. That mean error of 1.1 eV, or 530% of their size, misses both our first mark of 35% and the looser 0.3 eV that replaced it. Looking afterwards, we found each measured value between our lowest and typical ones, so these quickly made cells' most strained bonds are probably weaker than those that such measurements see. Only two of three measured orders were right, as H₂ came out harder to free from silicon than from its nitride. Two barriers met their mark of 25% on average, which says little: H₂'s release from silicon was 36% too high, and SiO₂'s typical barrier for H₂O matched a value that a model only extrapolates from the growth of cracks.", "known_errors": "In 14 such reactions of small molecules, all four functionals put the top too low against CCSD(T), by 0.16 to 0.23 eV on average (12 to 18%). So their agreement doesn't bound the error, and a rate may be 10³ to 10⁴ times too high at 25 °C, though tunnelling would raise the true one. Their energies of reaction were 0.03 to 0.05 eV off (4 to 8%). At 26 bonds in films, none of them a sulphide or selenide, our second DFT code agreed in r²SCAN+rVV10 to about 0.01 eV (1 to 2%). So did a 2×2×2 mesh, but for In₂O₃ and silicon's Si–Si, where it was 0.05 to 0.08 eV higher (3 to 13%). The search can miss the molecule's lowest pose near a bond, which leaves a barrier too low. The rest is by the learned potential. In a cell twice as wide, tops moved by 0.05 eV on average (3%) and products by 0.08 eV (13%), mostly down. The choice of random bonds leaves a typical value unsure by about 0.2 eV (11% of a top, and 27% of an energy of reaction), and a lowest value depends on these cells' few most strained bonds. In eight cases of silicon's compounds with no metal, a search with twice the effort moved no lowest or median top or energy of reaction by over 0.07 eV (7% of their mean size).", "definitions": "The molecule H–Y splits across one of the film's bonds M–X, to give M–Y and X–H. Here M is Si, X is O, and Y is the molecule's F. Energies over the free gas include the strain of making room in a cell of fixed volume, which a surface would spare, and which can outweigh the bonds' own energies in a dense film or for a large molecule. The molecule reacts alone, inside the film. A second molecule, a surface, a charge or a radical can lower the barrier greatly. Other reactions, as where H goes to an atom that isn't bonded to M, weren't searched, and may be easier or end lower. These products too may lie lower once they have moved further apart. The top is the path's highest saddle, and the barrier counts from the lowest minimum found before it, which is usually the intact molecule near the bond or bound to M. Its way through the film to that minimum isn't included, and may be the slower step. The potential also proposed other forms of the molecule and of the products near the path's two ends, and the ways between those and the path weren't followed. The energy of reaction is that of the products' lowest form found. Where the film relaxed lower once the gas was taken away, energies count from that. Rates are for one bond, by harmonic transition-state theory, with no tunnelling or back reaction. Only the molecule, M, X and X's own H vibrate, none more softly than 60 cm⁻¹. A prefactor goes with the barrier as given, and so holds the zero-point term. The rate at 1 bar is the rate once there times the chance that a molecule is there, in equilibrium with an ideal gas, and free energies have each gas at 1 bar. The film needn't last at these temperatures.", "search": "The cells have 408 such bonds. The potential searched 24 at random, and 24 more whose tops or products were their cell's lowest in a quicker look at the rest. At the random ones it found a saddle at 24. Those counts aren't DFT's.", "summary_eV": {"the lowest top over the free gas": {"r²SCAN+rVV10": 0.57, "r²SCAN": 0.71, "rev-vdW-DF2": 0.64, "PBE0-D3(BJ)": 0.73, "note": "M and X stay bonded."}, "the barrier at the bond with the lowest top": {"r²SCAN+rVV10": 1.01, "r²SCAN": 1.01, "rev-vdW-DF2": 0.96, "PBE0-D3(BJ)": 1.04, "note": "M and X stay bonded."}, "the lowest energy of reaction": {"r²SCAN+rVV10": -0.7, "r²SCAN": -0.57, "rev-vdW-DF2": -0.61, "PBE0-D3(BJ)": -0.54}, "a typical top over the free gas": {"r²SCAN+rVV10": 0.95, "r²SCAN": 1.1, "rev-vdW-DF2": 1.03, "PBE0-D3(BJ)": 1.13, "note": "It's over 3 bonds."}, "a typical barrier": {"r²SCAN+rVV10": 1.24, "r²SCAN": 1.25, "rev-vdW-DF2": 1.19, "PBE0-D3(BJ)": 1.28, "note": "It's over 3 bonds."}, "a typical energy of reaction": {"r²SCAN+rVV10": -0.12, "r²SCAN": 0.04, "rev-vdW-DF2": 0.03, "PBE0-D3(BJ)": 0.06, "note": "It's over 3 bonds."}}, "methods_agree_on": {"the sign of the lowest energy of reaction": true, "the sign of a typical energy of reaction": false, "the order of the bonds' tops": true, "the order of their energies of reaction": true}, "bonds": [{"cell": 1, "atoms_M_and_X": [15, 82], "chosen_for": "being typical", "outcome": "The path has one saddle. The products' lowest form is 0.12 eV under the path's own end.", "over_the_free_gas_and_the_bare_film_eV": {"before the top": {"r²SCAN+rVV10": -0.37, "r²SCAN": -0.22, "rev-vdW-DF2": -0.22, "PBE0-D3(BJ)": -0.2}, "top": {"r²SCAN+rVV10": 0.98, "r²SCAN": 1.13, "rev-vdW-DF2": 1.06, "PBE0-D3(BJ)": 1.14}, "products": {"r²SCAN+rVV10": -0.16, "r²SCAN": -0.01, "rev-vdW-DF2": -0.04, "PBE0-D3(BJ)": 0.02}}, "barrier_eV": {"r²SCAN+rVV10": 1.35, "r²SCAN": 1.34, "rev-vdW-DF2": 1.28, "PBE0-D3(BJ)": 1.34}, "r²SCAN+rVV10": {"zero-point_energies_to_add_eV": {"before the top": 0.08, "top": 0.01, "products": 0.11}, "top's_imaginary_wavenumber_with_the_rest_of_the_film_held_per_cm": 306, "bare_film": {"M's_neighbours_Å": "O 1.60, O 1.61, O 1.61, O 1.62", "X's_neighbours_Å": "Si 1.62, Si 1.62", "angles_at_X_from_M_degrees": [150], "distances_Å": {"M–X": 1.62}, "Bader_charges": {"M": 3.28, "X": -1.64}, "gap_at_Γ_eV": {"r²SCAN+rVV10": 6.45, "PBE0-D3(BJ)": 8.47}}, "before the top": {"distances_Å": {"M–X": 1.64, "M–Y": 3.58, "Y–H": 0.96, "X–H": 1.64}, "Bader_charges": {"M": 3.28, "X": -1.63, "Y": -0.8, "H": 0.75}, "Y's_neighbours_Å": "H 0.96", "gap_at_Γ_eV": {"r²SCAN+rVV10": 6.46, "PBE0-D3(BJ)": 8.48}}, "top": {"distances_Å": {"M–X": 1.81, "M–Y": 1.9, "Y–H": 1.27, "X–H": 1.11}, "Bader_charges": {"M": 3.28, "X": -1.55, "Y": -0.8, "H": 0.68}, "gap_at_Γ_eV": {"r²SCAN+rVV10": 6.26, "PBE0-D3(BJ)": 8.3}}, "products": {"distances_Å": {"M–X": 3.1, "M–Y": 1.58, "Y–H": 3.39, "X–H": 0.97}, "Bader_charges": {"M": 3.29, "X": -1.45, "Y": -0.85, "H": 0.65}, "Y's_neighbours_Å": "Si 1.58", "gap_at_Γ_eV": {"r²SCAN+rVV10": 6.3, "PBE0-D3(BJ)": 8.36}}, "atoms_about_M_at_the_top_Å": "Si(M) 0.00 0.00 0.00; O -0.60 -1.32 -0.70; O -0.60 1.43 -0.46; O -0.68 -0.13 1.49; O(X) 1.68 -0.03 0.68; F(Y) 1.24 0.16 -1.43; H(H) 1.95 0.13 -0.38; Si 2.76 -0.97 1.55; O 1.83 -2.66 -1.51; O 1.31 3.05 -1.34; O 1.94 -1.83 2.62; O 3.46 -1.90 0.43; O 3.87 -0.03 2.22", "rates": {"25 °C": {"log10_prefactor_per_s": 13.2, "log10_rate_once_there_per_s": -9.7, "log10_rate_at_1_bar_per_s": -11.3, "its_range_over_the_methods": [-14.0, -11.3], "free_energy_of_reaction_eV": 0.37}, "400 °C": {"log10_prefactor_per_s": 12.6, "log10_rate_once_there_per_s": 2.4, "log10_rate_at_1_bar_per_s": -2.2, "its_range_over_the_methods": [-3.4, -2.2], "free_energy_of_reaction_eV": 0.93}, "900 °C": {"log10_prefactor_per_s": 12.4, "log10_rate_once_there_per_s": 6.5, "log10_rate_at_1_bar_per_s": 1.1, "its_range_over_the_methods": [0.4, 1.1], "free_energy_of_reaction_eV": 1.66}}}}, {"cell": 1, "atoms_M_and_X": [28, 49], "chosen_for": "being typical", "outcome": "The path has one saddle. The barrier counts from another minimum of the molecule's, which lies 0.10 eV under the path's start.", "over_the_free_gas_and_the_bare_film_eV": {"before the top": {"r²SCAN+rVV10": 0.0, "r²SCAN": 0.16, "rev-vdW-DF2": 0.17, "PBE0-D3(BJ)": 0.18}, "top": {"r²SCAN+rVV10": 0.95, "r²SCAN": 1.11, "rev-vdW-DF2": 1.05, "PBE0-D3(BJ)": 1.16}, "products": {"r²SCAN+rVV10": -0.21, "r²SCAN": -0.05, "rev-vdW-DF2": 0.0, "PBE0-D3(BJ)": -0.04}}, "barrier_eV": {"r²SCAN+rVV10": 0.95, "r²SCAN": 0.96, "rev-vdW-DF2": 0.88, "PBE0-D3(BJ)": 0.98}, "r²SCAN+rVV10": {"zero-point_energies_to_add_eV": {"before the top": 0.09, "top": 0.01, "products": 0.12}, "top's_imaginary_wavenumber_with_the_rest_of_the_film_held_per_cm": 302, "bare_film": {"M's_neighbours_Å": "O 1.61, O 1.61, O 1.61, O 1.63", "X's_neighbours_Å": "Si 1.63, Si 1.63", "angles_at_X_from_M_degrees": [130], "distances_Å": {"M–X": 1.63}, "Bader_charges": {"M": 3.27, "X": -1.63}, "gap_at_Γ_eV": {"r²SCAN+rVV10": 6.45, "PBE0-D3(BJ)": 8.47}}, "before the top": {"distances_Å": {"M–X": 1.62, "M–Y": 3.42, "Y–H": 0.97, "X–H": 2.92}, "Bader_charges": {"M": 3.27, "X": -1.62, "Y": -0.8, "H": 0.74}, "Y's_neighbours_Å": "H 0.97", "gap_at_Γ_eV": {"r²SCAN+rVV10": 6.42, "PBE0-D3(BJ)": 8.45}}, "top": {"distances_Å": {"M–X": 1.77, "M–Y": 2.02, "Y–H": 1.26, "X–H": 1.1}, "Bader_charges": {"M": 3.26, "X": -1.56, "Y": -0.81, "H": 0.69}, "gap_at_Γ_eV": {"r²SCAN+rVV10": 6.42, "PBE0-D3(BJ)": 8.45}}, "products": {"distances_Å": {"M–X": 2.89, "M–Y": 1.59, "Y–H": 2.66, "X–H": 0.97}, "Bader_charges": {"M": 3.27, "X": -1.46, "Y": -0.86, "H": 0.66}, "Y's_neighbours_Å": "Si 1.59", "gap_at_Γ_eV": {"r²SCAN+rVV10": 6.28, "PBE0-D3(BJ)": 8.34}}, "atoms_about_M_at_the_top_Å": "Si(M) 0.00 0.00 0.00; O 0.32 0.73 -1.40; O 0.77 -1.41 0.21; O 0.71 0.89 1.18; O(X) -1.63 0.43 0.54; F(Y) -1.40 -1.10 -0.96; H(H) -2.01 -0.34 -0.16; Si 0.61 -2.86 -0.49; Si -2.39 0.96 1.92; O 0.70 -2.74 -2.10; O -0.79 -3.47 -0.01; O -1.85 0.64 -2.97; O -1.51 2.16 2.46; O -2.46 -0.32 2.90; Si -3.33 0.05 -2.82; O -3.90 1.36 1.51; O -4.11 0.85 -1.62; O -3.40 -1.53 -2.54", "rates": {"25 °C": {"log10_prefactor_per_s": 13.9, "log10_rate_once_there_per_s": -2.1, "log10_rate_at_1_bar_per_s": -10.7, "its_range_over_the_methods": [-14.2, -10.7], "free_energy_of_reaction_eV": 0.32}, "400 °C": {"log10_prefactor_per_s": 13.2, "log10_rate_once_there_per_s": 6.2, "log10_rate_at_1_bar_per_s": -1.9, "its_range_over_the_methods": [-3.5, -1.9], "free_energy_of_reaction_eV": 0.89}, "900 °C": {"log10_prefactor_per_s": 13.1, "log10_rate_once_there_per_s": 9.0, "log10_rate_at_1_bar_per_s": 1.2, "its_range_over_the_methods": [0.3, 1.2], "free_energy_of_reaction_eV": 1.63}}}}, {"cell": 1, "atoms_M_and_X": [30, 66], "chosen_for": "being typical", "outcome": "The path has one saddle.", "over_the_free_gas_and_the_bare_film_eV": {"before the top": {"r²SCAN+rVV10": -0.5, "r²SCAN": -0.37, "rev-vdW-DF2": -0.44, "PBE0-D3(BJ)": -0.41}, "top": {"r²SCAN+rVV10": 0.92, "r²SCAN": 1.07, "rev-vdW-DF2": 0.98, "PBE0-D3(BJ)": 1.1}, "products": {"r²SCAN+rVV10": 0.02, "r²SCAN": 0.18, "rev-vdW-DF2": 0.13, "PBE0-D3(BJ)": 0.19}}, "barrier_eV": {"r²SCAN+rVV10": 1.42, "r²SCAN": 1.44, "rev-vdW-DF2": 1.42, "PBE0-D3(BJ)": 1.51}, "r²SCAN+rVV10": {"zero-point_energies_to_add_eV": {"before the top": 0.06, "top": -0.01, "products": 0.1}, "top's_imaginary_wavenumber_with_the_rest_of_the_film_held_per_cm": 537, "bare_film": {"M's_neighbours_Å": "O 1.61, O 1.61, O 1.61, O 1.62", "X's_neighbours_Å": "Si 1.62, Si 1.62", "angles_at_X_from_M_degrees": [142], "distances_Å": {"M–X": 1.62}, "Bader_charges": {"M": 3.28, "X": -1.63}, "gap_at_Γ_eV": {"r²SCAN+rVV10": 6.45, "PBE0-D3(BJ)": 8.47}}, "before the top": {"distances_Å": {"M–X": 1.62, "M–Y": 5.84, "Y–H": 0.94, "X–H": 5.89}, "Bader_charges": {"M": 3.28, "X": -1.63, "Y": -0.79, "H": 0.77}, "Y's_neighbours_Å": "H 0.94", "gap_at_Γ_eV": {"r²SCAN+rVV10": 6.42, "PBE0-D3(BJ)": 8.45}}, "top": {"distances_Å": {"M–X": 1.78, "M–Y": 1.91, "Y–H": 1.23, "X–H": 1.15}, "Bader_charges": {"M": 3.29, "X": -1.56, "Y": -0.8, "H": 0.69}, "gap_at_Γ_eV": {"r²SCAN+rVV10": 6.35, "PBE0-D3(BJ)": 8.38}}, "products": {"distances_Å": {"M–X": 2.99, "M–Y": 1.6, "Y–H": 1.98, "X–H": 0.97}, "Bader_charges": {"M": 3.28, "X": -1.47, "Y": -0.86, "H": 0.68}, "Y's_neighbours_Å": "Si 1.60", "gap_at_Γ_eV": {"r²SCAN+rVV10": 6.38, "PBE0-D3(BJ)": 8.43}}, "atoms_about_M_at_the_top_Å": "Si(M) 0.00 0.00 0.00; O 0.47 0.21 1.53; O 0.39 -1.38 -0.76; O -1.60 -0.25 0.22; O(X) -0.25 1.50 -0.91; F(Y) 1.70 0.69 -0.54; H(H) 0.89 1.52 -0.96; Si -1.44 2.49 -1.56; O -2.87 1.90 -1.20; F 2.72 1.16 -2.97; O -1.34 3.92 -0.85; O -1.20 2.56 -3.15; O 2.97 3.18 0.17; F 4.51 1.10 -0.07", "rates": {"25 °C": {"log10_prefactor_per_s": 12.6, "log10_rate_once_there_per_s": -11.3, "log10_rate_at_1_bar_per_s": -11.3, "its_range_over_the_methods": [-13.1, -11.3], "free_energy_of_reaction_eV": 0.53}, "400 °C": {"log10_prefactor_per_s": 11.8, "log10_rate_once_there_per_s": 1.2, "log10_rate_at_1_bar_per_s": -1.4, "its_range_over_the_methods": [-2.8, -1.4], "free_energy_of_reaction_eV": 1.08}, "900 °C": {"log10_prefactor_per_s": 11.5, "log10_rate_once_there_per_s": 5.4, "log10_rate_at_1_bar_per_s": 1.5, "its_range_over_the_methods": [0.8, 1.5], "free_energy_of_reaction_eV": 1.78}}}}, {"cell": 1, "atoms_M_and_X": [35, 51], "chosen_for": "a low top", "outcome": "The path has 2 saddles.", "over_the_free_gas_and_the_bare_film_eV": {"before the top": {"r²SCAN+rVV10": -0.5, "r²SCAN": -0.37, "rev-vdW-DF2": -0.44, "PBE0-D3(BJ)": -0.41}, "top": {"r²SCAN+rVV10": 0.57, "r²SCAN": 0.71, "rev-vdW-DF2": 0.6, "PBE0-D3(BJ)": 0.73}, "products": {"r²SCAN+rVV10": 0.06, "r²SCAN": 0.21, "rev-vdW-DF2": 0.25, "PBE0-D3(BJ)": 0.2}}, "barrier_eV": {"r²SCAN+rVV10": 1.07, "r²SCAN": 1.08, "rev-vdW-DF2": 1.03, "PBE0-D3(BJ)": 1.14}, "r²SCAN+rVV10": {"zero-point_energies_to_add_eV": {"before the top": 0.06, "top": -0.01, "products": 0.11}, "top's_imaginary_wavenumber_with_the_rest_of_the_film_held_per_cm": 611, "each_step's_start,_saddle_and_end_over_the_path's_start,_at_the_search's_settings,_eV": [[0.0, 1.01, 0.62], [0.62, 0.72, 0.58]], "bare_film": {"M's_neighbours_Å": "O 1.61, O 1.61, O 1.62, O 1.63", "X's_neighbours_Å": "Si 1.62, Si 1.63", "angles_at_X_from_M_degrees": [132], "distances_Å": {"M–X": 1.63}, "Bader_charges": {"M": 3.28, "X": -1.62}, "gap_at_Γ_eV": {"r²SCAN+rVV10": 6.45, "PBE0-D3(BJ)": 8.47}}, "before the top": {"distances_Å": {"M–X": 1.63, "M–Y": 3.31, "Y–H": 0.94, "X–H": 2.88}, "Bader_charges": {"M": 3.28, "X": -1.62, "Y": -0.79, "H": 0.78}, "Y's_neighbours_Å": "H 0.94", "gap_at_Γ_eV": {"r²SCAN+rVV10": 6.42, "PBE0-D3(BJ)": 8.45}}, "top": {"distances_Å": {"M–X": 1.77, "M–Y": 1.93, "Y–H": 1.26, "X–H": 1.13}, "Bader_charges": {"M": 3.28, "X": -1.56, "Y": -0.8, "H": 0.7}, "gap_at_Γ_eV": {"r²SCAN+rVV10": 6.33, "PBE0-D3(BJ)": 8.37}}, "products": {"distances_Å": {"M–X": 3.16, "M–Y": 1.59, "Y–H": 2.06, "X–H": 0.96}, "Bader_charges": {"M": 3.28, "X": -1.46, "Y": -0.85, "H": 0.67}, "Y's_neighbours_Å": "Si 1.59", "gap_at_Γ_eV": {"r²SCAN+rVV10": 6.31, "PBE0-D3(BJ)": 8.37}}, "atoms_about_M_at_the_top_Å": "Si(M) 0.00 0.00 0.00; O 0.15 -1.61 0.01; O 0.18 0.80 1.42; O 1.41 0.41 -0.76; O(X) -0.97 0.67 -1.32; F(Y) -1.87 -0.18 0.43; H(H) -1.87 0.38 -0.70; Si -0.63 1.64 -2.63; O 0.32 2.81 -2.13; O 0.11 0.78 -3.77; O -2.02 2.21 -3.20; F -3.97 1.95 -0.93; F -3.54 -0.31 -2.94", "rates": {"25 °C": {"log10_prefactor_per_s": 12.7, "log10_rate_once_there_per_s": -5.3, "log10_rate_at_1_bar_per_s": -5.4, "its_range_over_the_methods": [-6.8, -4.9], "free_energy_of_reaction_eV": 0.58}, "400 °C": {"log10_prefactor_per_s": 11.9, "log10_rate_once_there_per_s": 3.9, "log10_rate_at_1_bar_per_s": 1.3, "its_range_over_the_methods": [0.1, 1.3], "free_energy_of_reaction_eV": 1.13}, "900 °C": {"log10_prefactor_per_s": 11.6, "log10_rate_once_there_per_s": 7.0, "log10_rate_at_1_bar_per_s": 3.1, "its_range_over_the_methods": [2.5, 3.1], "free_energy_of_reaction_eV": 1.84}}}}, {"cell": 3, "atoms_M_and_X": [32, 71], "chosen_for": "a low top", "outcome": "The path has one saddle. The barrier counts from another minimum of the molecule's, which lies 0.02 eV under the path's start. M and X stay bonded in the products.", "over_the_free_gas_and_the_bare_film_eV": {"before the top": {"r²SCAN+rVV10": -0.44, "r²SCAN": -0.29, "rev-vdW-DF2": -0.32, "PBE0-D3(BJ)": -0.31}, "top": {"r²SCAN+rVV10": 0.57, "r²SCAN": 0.71, "rev-vdW-DF2": 0.64, "PBE0-D3(BJ)": 0.73}, "products": {"r²SCAN+rVV10": -0.22, "r²SCAN": -0.06, "rev-vdW-DF2": -0.14, "PBE0-D3(BJ)": -0.04}}, "barrier_eV": {"r²SCAN+rVV10": 1.01, "r²SCAN": 1.01, "rev-vdW-DF2": 0.96, "PBE0-D3(BJ)": 1.04}, "r²SCAN+rVV10": {"zero-point_energies_to_add_eV": {"before the top": 0.08, "top": 0.0, "products": 0.09}, "top's_imaginary_wavenumber_with_the_rest_of_the_film_held_per_cm": 546, "bare_film": {"M's_neighbours_Å": "F 1.59, O 1.61, O 1.62, O 1.62", "X's_neighbours_Å": "Si 1.62, Si 1.64", "angles_at_X_from_M_degrees": [122], "distances_Å": {"M–X": 1.62}, "Bader_charges": {"M": 3.27, "X": -1.62}, "gap_at_Γ_eV": {"r²SCAN+rVV10": 6.39, "PBE0-D3(BJ)": 8.41}}, "before the top": {"distances_Å": {"M–X": 1.61, "M–Y": 4.25, "Y–H": 0.95, "X–H": 3.23}, "Bader_charges": {"M": 3.27, "X": -1.62, "Y": -0.81, "H": 0.76}, "Y's_neighbours_Å": "H 0.95", "gap_at_Γ_eV": {"r²SCAN+rVV10": 6.35, "PBE0-D3(BJ)": 8.37}}, "top": {"distances_Å": {"M–X": 1.74, "M–Y": 1.94, "Y–H": 1.2, "X–H": 1.17}, "Bader_charges": {"M": 3.28, "X": -1.56, "Y": -0.79, "H": 0.69}, "gap_at_Γ_eV": {"r²SCAN+rVV10": 6.38, "PBE0-D3(BJ)": 8.4}}, "products": {"distances_Å": {"M–X": 2.08, "M–Y": 1.61, "Y–H": 2.27, "X–H": 0.97}, "Bader_charges": {"M": 3.28, "X": -1.47, "Y": -0.85, "H": 0.67}, "Y's_neighbours_Å": "Si 1.61", "gap_at_Γ_eV": {"r²SCAN+rVV10": 6.36, "PBE0-D3(BJ)": 8.39}}, "atoms_about_M_at_the_top_Å": "Si(M) 0.00 0.00 0.00; O -0.83 -1.21 0.68; F 0.80 0.55 1.30; O -1.01 1.21 -0.40; O(X) 1.44 0.11 -0.98; F(Y) -0.28 -0.97 -1.66; H(H) 0.82 -0.50 -1.76; Si -2.62 1.14 -0.53; Si 2.46 1.42 -1.11; O 1.73 2.66 -0.44; O -3.08 -0.09 -1.47; O 3.80 1.07 -0.32; O -1.72 0.55 -3.63; O 2.70 1.59 -2.69; Si -2.82 -0.46 -3.02; O -2.40 -2.00 -3.17", "rates": {"25 °C": {"log10_prefactor_per_s": 13.5, "log10_rate_once_there_per_s": -3.6, "log10_rate_at_1_bar_per_s": -4.0, "its_range_over_the_methods": [-6.6, -4.0], "free_energy_of_reaction_eV": 0.27}, "400 °C": {"log10_prefactor_per_s": 12.7, "log10_rate_once_there_per_s": 5.2, "log10_rate_at_1_bar_per_s": 1.2, "its_range_over_the_methods": [0.0, 1.2], "free_energy_of_reaction_eV": 0.8}, "900 °C": {"log10_prefactor_per_s": 12.5, "log10_rate_once_there_per_s": 8.1, "log10_rate_at_1_bar_per_s": 3.1, "its_range_over_the_methods": [2.4, 3.1], "free_energy_of_reaction_eV": 1.47}}}}, {"cell": 3, "atoms_M_and_X": [36, 62], "chosen_for": "low products", "outcome": "The path has one saddle. The barrier counts from another minimum of the molecule's, which lies 0.09 eV under the path's start.", "over_the_free_gas_and_the_bare_film_eV": {"before the top": {"r²SCAN+rVV10": -0.45, "r²SCAN": -0.3, "rev-vdW-DF2": -0.32, "PBE0-D3(BJ)": -0.31}, "top": {"r²SCAN+rVV10": 0.73, "r²SCAN": 0.87, "rev-vdW-DF2": 0.71, "PBE0-D3(BJ)": 0.84}, "products": {"r²SCAN+rVV10": -0.7, "r²SCAN": -0.57, "rev-vdW-DF2": -0.61, "PBE0-D3(BJ)": -0.54}}, "barrier_eV": {"r²SCAN+rVV10": 1.18, "r²SCAN": 1.16, "rev-vdW-DF2": 1.04, "PBE0-D3(BJ)": 1.15}, "r²SCAN+rVV10": {"zero-point_energies_to_add_eV": {"before the top": 0.08, "top": -0.01, "products": 0.1}, "top's_imaginary_wavenumber_with_the_rest_of_the_film_held_per_cm": 516, "bare_film": {"M's_neighbours_Å": "O 1.62, O 1.63, O 1.63, O 1.63", "X's_neighbours_Å": "Si 1.63, Si 1.64", "angles_at_X_from_M_degrees": [123], "distances_Å": {"M–X": 1.63}, "Bader_charges": {"M": 3.26, "X": -1.63}, "gap_at_Γ_eV": {"r²SCAN+rVV10": 6.39, "PBE0-D3(BJ)": 8.41}}, "before the top": {"distances_Å": {"M–X": 1.63, "M–Y": 3.18, "Y–H": 0.95, "X–H": 3.44}, "Bader_charges": {"M": 3.26, "X": -1.63, "Y": -0.8, "H": 0.76}, "Y's_neighbours_Å": "H 0.95", "gap_at_Γ_eV": {"r²SCAN+rVV10": 6.35, "PBE0-D3(BJ)": 8.37}}, "top": {"distances_Å": {"M–X": 1.8, "M–Y": 1.93, "Y–H": 1.16, "X–H": 1.2}, "Bader_charges": {"M": 3.27, "X": -1.56, "Y": -0.79, "H": 0.69}, "gap_at_Γ_eV": {"r²SCAN+rVV10": 6.36, "PBE0-D3(BJ)": 8.38}}, "products": {"distances_Å": {"M–X": 3.27, "M–Y": 1.58, "Y–H": 3.14, "X–H": 0.97}, "Bader_charges": {"M": 3.28, "X": -1.48, "Y": -0.84, "H": 0.67}, "Y's_neighbours_Å": "Si 1.58", "gap_at_Γ_eV": {"r²SCAN+rVV10": 6.31, "PBE0-D3(BJ)": 8.36}}, "atoms_about_M_at_the_top_Å": "Si(M) 0.00 0.00 0.00; O 0.08 1.34 -0.92; O 1.09 -0.07 1.22; O 0.65 -1.18 -0.97; O(X) -1.68 -0.61 -0.21; F(Y) -1.15 0.82 1.31; H(H) -1.87 0.15 0.71; Si -0.60 1.65 -2.36; Si -2.49 -0.58 -1.67; O -1.85 0.61 -2.54; O -2.29 -1.95 -2.44; O -4.05 -0.35 -1.37; O -1.93 2.83 3.06", "rates": {"25 °C": {"log10_prefactor_per_s": 13.5, "log10_rate_once_there_per_s": -6.3, "log10_rate_at_1_bar_per_s": -6.7, "its_range_over_the_methods": [-8.8, -6.2], "free_energy_of_reaction_eV": -0.19}, "400 °C": {"log10_prefactor_per_s": 12.7, "log10_rate_once_there_per_s": 3.9, "log10_rate_at_1_bar_per_s": 0.1, "its_range_over_the_methods": [-0.9, 0.2], "free_energy_of_reaction_eV": 0.36}, "900 °C": {"log10_prefactor_per_s": 12.5, "log10_rate_once_there_per_s": 7.4, "log10_rate_at_1_bar_per_s": 2.5, "its_range_over_the_methods": [1.9, 2.5], "free_energy_of_reaction_eV": 1.07}}}}], "run_times": ["r²SCAN+rVV10 relaxation of the film alone, in VASP, 3 runs (112 atoms): 302 to 528 s each on 16 vCPUs (AMD EPYC).", "a search for the reaction's paths with the learned potential PET-MAD and D3(BJ), 3 runs (114 atoms): 2,891 to 3,766 s each on 8 vCPUs (AMD EPYC).", "r²SCAN+rVV10 search for the saddle and its two sides, in VASP, with the learned potential PET-MAD choosing the steps, 6 runs (114 atoms): 2,083 to 4,142 s each on 16 vCPUs (AMD EPYC, Intel Xeon).", "r²SCAN+rVV10 relaxation of the products, in VASP, with the learned potential PET-MAD choosing the steps, 6 runs (114 atoms): 150 to 348 s each on 16 vCPUs (AMD EPYC, Intel Xeon).", "single points in r²SCAN+rVV10, then rev-vdW-DF2, then r²SCAN, then PBE0-D3(BJ), in VASP, 21 runs (2 to 114 atoms): 238 to 2,261 s each on 16 vCPUs (AMD EPYC, Intel Xeon).", "r²SCAN+rVV10 vibrations of the reacting atoms, by finite differences, in VASP, 24 runs (112 to 114 atoms): 533 to 3,338 s each on 16 vCPUs (AMD EPYC, Intel Xeon).", "r²SCAN+rVV10 single points with no spin, opposed spins and as a triplet, in VASP, 12 runs (114 atoms): 506 to 1,391 s each on 16 vCPUs (AMD EPYC, Intel Xeon).", "r²SCAN+rVV10 relaxation of the film once the gas is taken out, in VASP, with the learned potential PET-MAD choosing the steps, 6 runs (112 atoms): 230 to 435 s each on 16 vCPUs (AMD EPYC, Intel Xeon).", "r²SCAN+rVV10 relaxation and vibrations of the free gas, in VASP (2 atoms): 341 s on 16 vCPUs (Intel Xeon)."]}